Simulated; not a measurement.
{"formula": "Mg4NiSn", "space_group": "Immm", "property": "optical response and colour of a metal", "method": {"name": "r²SCAN", "program": "dft", "known_error": "In our tests on 21 metals, its reflectance near 633 nm missed the measured one by 4 percentage points in the median, but by 19 to 28 in copper, TiN and AuAl₂, and in an earlier test by 38 in VN."}, "notes": ["The spectrum is that of independent particles, without local fields or spin–orbit coupling. The free electrons' damping isn't calculated, but taken as 0.1 eV. The transitions between bands are smeared by 0.1 eV, and their lifetimes, which would smooth peaks and dips, are left out.", "A reflectance is a flat surface's at normal incidence, and the colour is that of its mirror reflection in daylight. They and ε are means over polarisations. The film is free-standing and has that mean ε, and the sunlight is AM1.5G. The sphere is far smaller than the wavelength, and a value for a range is a mean over photon energy.", "The lowest plasmon is taken as the first energy at which ε₁ rises through zero with an ε₂ under 2, or under 5 if that zero is sharp. The strongest peak of energy loss can lie far higher. Over 8 eV ε₁ often grazes zero, so the plasmon can be many eV wide, and another zero could have counted. Its energy hasn't been tested against measurement."], "structure": {"cell": {"a": 5.058, "b": 7.122, "c": 13.59}, "sites": [["Mg", "4g", 0, 0.2893, 0], ["Mg", "4i", 0, 0, 0.1667], ["Mg", "8l", 0, 0.2607, 0.3714], ["Ni", "4e", 0.2791, 0, 0], ["Sn", "4j", 0.5, 0, 0.3148]], "relaxed_in": "r²SCAN", "starting_structure": "a calculated one from the Alexandria database"}, "values": {"unscreened_plasma_energy_of_free_electrons_eV": 3.21, "least_unscreened_plasma_energy_over_polarisations_eV": 2.85, "polarisation_of_plasmon_and_onset": "along c", "lowest_plasmon_eV": 12.29, "interband_onset_eV": null, "reflectance_percent": {"450 nm": 69, "550 nm": 66, "633 nm": 68, "650 nm": 68}, "permittivity_at_633_nm": {"ε1": -11, "ε2": 35}, "interband_ε2": {"0.5 eV": 49, "0.75 eV": 34, "1 eV": 30, "1.25 eV": 54, "1.5 eV": 53, "2 eV": 33, "3 eV": 15, "5 eV": 2.8}, "plasmonic_quality_−ε1/ε2_at_633_nm": 0.32, "colour_CIELAB": {"L*": 86, "a*": 1, "b*": -1, "C*": 2}, "sunlight_absorbed_by_an_opaque_piece_percent": 34, "daylight_through_a_10_nm_film_percent": 14, "width_of_hyperbolic_range_eV": 0.0, "absorption_of_a_small_sphere_in_water_um2_per_um3": {"400 to 700 nm": 10, "700 to 1350 nm": 2.8}, "mean_interband_ε2_from_800_to_2500_nm": 42}, "ground_state": {"method": "r²SCAN", "program": "dft", "energy_above_hull_meV_per_atom": 41, "magnetic_order": "none"}, "notes_on_the_results": {"notes": ["The free electrons' plasma energy is 3.21 eV (2.9 along a, 3.0 along b and 3.7 along c). The plasmon is given for light polarised along c, where the crystal conducts best. That polarisation's ε₁ first rises through zero at 0.89 eV, but with an ε₂ of 22 that is too damped to count as a plasmon. The lowest zero that is sharp, or has little loss, is the plasmon at 12.29 eV.", "Up to 8 eV, the mean ε₂ of the transitions between bands has a local peak of 55 at 1.4 eV. For light polarised along c, the ε₂ of the transitions between bands is already over 1 at 0.3 eV, the lowest energy that is looked at, so no onset is given. A clear window, in which it stays under 1 just above the plasmon, is looked for only where the plasmon lies under 5 eV.", "At 633 nm, depending on the polarisation, it reflects 70% along a, 69% along b and 66% along c, a contrast of 4 points.", "The absorption of a small sphere of it in water has no strong, clear peak between 0.5 and 5 eV, but rises to 125 μm² per μm³ by 5 eV. The sphere's plasmon needs ε₁ near −3.5 and a small ε₂.", "From 0.38 eV to 0.89 eV, ε₁ is negative for one polarisation and positive for another, and that is the widest of several such stretches. But to count as hyperbolic it has to be larger in size than ε₂ in both, and no such range is 0.05 eV wide. Within that stretch it comes nearest at 0.72 eV, where ε is 18 + 39i along a, 14 + 40i along b and −17 + 36i along c."]}, "run_times": {"this_property": ["r²SCAN single point with independent-particle optics (12 atoms, 240 k-points, 60-point k-mesh for the optics, 154 bands, k·p interpolation between the k-points): 1.8 min on 4 vCPUs (AMD EPYC)."]}}